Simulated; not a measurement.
{"formula": "C13H13F3N2O2", "space_group": "P-1", "property": "effective masses", "method": {"name": "r²SCAN+rVV10 without spin–orbit coupling or phonons, as the bare bands' conductivity masses, averaged over each edge's carriers at 300 K", "program": "The DFT code and BoltzTraP2 26.3.1"}, "notes": ["A carrier's mass is the harmonic mean over directions.", "The distance to the next band is the least at one k-point, among the states within 0.1 eV of the edge.", "A density-of-states mass gives the effective density of states at 300 K, and can lie under the conductivity mass where a band isn't parabolic.", "Values are capped at 50 mₑ. A heavier mass is only rough, and the interpolation's noise can make it far too light.", "Coordinates of k are in the reciprocal axes of the conventional cell.", "The remaining notes are on the crystal's structure and ground state.", "In a crystal of molecules, the gap in r²SCAN+rVV10 was typically 35 to 45% narrower than by G₀W₀ in our tests."], "caution": "Some of these results are doubtful; see the notes after them.", "values": {"electron_mass_mₑ": "over 50", "electron_masses_by_direction_mₑ": {"at 2° from the normal to the bc plane": 32, "at 8° from the normal to the ab plane": "over 50", "at 7° from b": "over 50"}, "electron_density_of_states_mass_mₑ": 18, "effective_density_of_conduction_states_at_300_K_per_cm3": 1.9e+21, "conduction_bottom_at": "zone-boundary point k = (0.5, 0, 0.5)", "distance_to_the_next_conduction_band_eV": 0.0, "hole_mass_mₑ": 26, "hole_masses_by_direction_mₑ": {"at 16° from the normal to the bc plane": 13, "at 15° from b": 29, "normal to the ab plane": "over 50"}, "hole_density_of_states_mass_mₑ": 14, "effective_density_of_valence_states_at_300_K_per_cm3": 1.3e+21, "valence_top_at": "near k = (0.1, −0.32, 0.52)", "distance_to_the_next_valence_band_eV": 0.05}, "structure": {"cell": {"a": 7.206, "b": 7.877, "c": 10.763, "alpha": 93.95, "beta": 85.55, "gamma": 93.99}, "sites": [["C", "2i", -0.0054, 0.1997, 0.3229], ["C", "2i", 0.0571, 0.7245, 0.5481], ["C", "2i", 0.1155, 0.2966, 0.1281], ["C", "2i", 0.1679, 0.699, 0.223], ["C", "2i", 0.1978, 0.4378, 0.06], ["C", "2i", 0.2166, 0.6099, 0.1007], ["C", "2i", 0.2694, 0.4237, 0.9321], ["C", "2i", 0.2959, 0.288, 0.8439], ["C", "2i", 0.3258, 0.5911, 0.8981], ["C", "2i", 0.3773, 0.3229, 0.7263], ["C", "2i", 0.4063, 0.6267, 0.7805], ["C", "2i", 0.4022, 0.1766, 0.6322], ["C", "2i", 0.4314, 0.4897, 0.6944], ["H", "2i", 0.017, 0.7067, 0.2385], ["H", "2i", 0.0641, 0.34, 0.4934], ["H", "2i", 0.097, 0.1035, 0.323], ["H", "2i", 0.1262, 0.8594, 0.7224], ["H", "2i", 0.1128, 0.8251, 0.4884], ["H", "2i", 0.1633, 0.6329, 0.5509], ["H", "2i", 0.2334, 0.8278, 0.2262], ["H", "2i", 0.2116, 0.6287, 0.2979], ["H", "2i", 0.2121, 0.9354, 0.0015], ["H", "2i", 0.252, 0.1589, 0.8666], ["H", "2i", 0.4273, 0.9048, 0.94], ["H", "2i", 0.4498, 0.7552, 0.7557], ["H", "2i", 0.5032, 0.4879, 0.3974], ["O", "2i", 0.0756, 0.3374, 0.2503], ["O", "2i", 0.0833, 0.1524, 0.0809], ["N", "2i", 0.2905, 0.699, 1.002], ["N", "2i", 0.3309, 0.875, 1.0104], ["F", "2i", 0.2386, 0.1131, 0.5877], ["F", "2i", 0.5257, 0.9569, 0.3194], ["F", "2i", 0.5154, 0.2176, 0.5319]], "relaxed_in": "r²SCAN+rVV10", "starting_structure": "a measured one from the Crystallography Open Database"}, "ground_state": {"method": "r²SCAN+rVV10", "program": "dft", "energy_above_hull_meV_per_atom": 278, "magnetic_order": "none"}, "notes_on_the_results": {"notes": ["Electrons, whose edge lies at the zone-boundary point k = (0.5, 0, 0.5): 31.7 mₑ at 2° from the normal to the bc plane, 86 at 8° from the normal to the ab plane and 130 at 7° from b, with a harmonic mean of 59. Their density-of-states mass, with all bands and valleys, is 17.8 mₑ. At the edge's own wavevector, the next band lies 0.08 eV higher. Among the states within 0.1 eV of the edge, that vertical distance falls to zero.", "Holes, whose edge lies at a point near k = (0.1, −0.32, 0.52): 12.7 mₑ at 16° from the normal to the bc plane, 28.9 at 15° from b and 380 normal to the ab plane, with a harmonic mean of 25.8. Their density-of-states mass, with all bands and valleys, is 13.6 mₑ. At the edge's own wavevector, the next band lies 0.23 eV lower. Among the states within 0.1 eV of the edge, that vertical distance falls to about 0.05 eV.", "HSE06 puts the valence top at zone-boundary point k = (0, 0.5, −0.5), so the holes' masses may differ from these.", "The remaining notes are on the crystal's structure and ground state.", "The crystal's relaxation moved far from the starting structure.", "Its volume ends 6% smaller and its cell's a ends 9% shorter than in the measured structure from which it began. The calculation leaves out thermal and zero-point expansion."], "on_the_method": {"known_error": "We have no test on crystals of molecules or on bands as narrow as its electrons' and holes', whose masses depend strongly on the functional, and whose real carriers often hop as small polarons."}}, "run_times": {"this_property": ["r²SCAN+rVV10 single point with band energies, 5 runs (66 atoms, 18 k-points): from 16 s (bands at 2 k-points) to 1.8 min (bands at 320 k-points) on 16 vCPUs, summing to 4.1 min.", "BoltzTraP2, band interpolation and Boltzmann transport (66 atoms, 4 bands, 240 irreducible k-points): 3 s on 4 vCPUs (AMD EPYC).", "Together these used 66 vCPU-minutes."]}}